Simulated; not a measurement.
{"step": "N2O* → NO* + N*", "covered_by": "cymene*, 1 in the cell, or 0.6 a nm²", "abbreviations": {"cymene": "p-cymene, C10H14"}, "face": "Ru(0001)", "about": "Part of a network of reactions for the thermal atomic layer deposition of Ru on itself. The slab was cut from the crystal at rev-vdW-DF2's lattice (a = 2.711, c = 4.276 Å), and is 6.4 Å thick, with its lowest 50% of atoms held. In rev-vdW-DF2's tests of this slab with Cl, CO and an adatom, a finer k-mesh than the energies' moved an energy of adsorption by up to 0.01 eV (0.5%), a wider cell (where the site was the same) by 0.01 eV (0.6%), and more held layers by 0.07 eV (3.3%), where the percentages are of those energies' mean size.", "method": "Plane-wave PAW DFT in our DFT code. rev-vdW-DF2 made the structures and vibrations, from starts that learned potentials proposed, and r²SCAN+rVV10, optB88-vdW and RPBE are single points on those structures. optB88-vdW is close kin to rev-vdW-DF2, so their agreement shows little. RPBE has no dispersion, so it binds large fragments too weakly, to the slab and to each other. A star marks what is adsorbed. Energies are electronic, with no zero-point energy unless they say so. PET-MAD ran with D3 dispersion. The slab is Ru100, with its lowest 50 atoms held, in a cell of 1.59 nm² by 25 Å, with a dipole correction. Its k-mesh is 2×2 shifted for structures and 3×3 shifted for energies, which are extrapolated from a Gaussian smearing of 0.2 eV. Each energy had a search for lower electronic states. rev-vdW-DF2's also tested for a magnet, and the other methods have spin only where it found one. In a bond or a structure the slab's atoms are marked (s) and the layer's (l), and z is from the slab's highest atom under the layer alone. Atoms count as bonded within 1.22 times the sum of their covalent radii plus 0.1 Å, and hollows of different stacking aren't told apart. Wavenumbers are with the slab held still, so by the reduced mass the stretch of a bond to one of its atoms is too low, by up to about half where that atom is much the lighter. The layer is held still too, so the stretch of a heavy atom's bond to one of its light atoms can be several times too low. The layer's copies are spectators, and whatever the equation names is added to them. Every structure has that same count, which stay whole on the slab but are arranged anew, and its energy is taken against the layer alone, as its own search arranged it, which needn't be the lowest way. What is added can squeeze the spectators into the rest of a small cell, which can cost more than on a wide face at this coverage. Only a metal atom that is added, bare or in a complex, may bond to spectators, and not if one of its ligands is their like. Any other bond to one counts as another species, and so as another step. Whether such a layer would form, or last at a process's temperature, isn't tested here. Each reactant and product is at its lowest found, in a cell of its own with the whole layer. But N2O* was sought by landing the free molecule, so a lower form may lie behind a barrier. A path may pass through such a form, and the values still count from the given one.", "the_layer_alone_in_rev-vdW-DF2": {"copies_by_their_bonds": {"C to 1 Ru (×5); H to 1 Ru": 1}}, "search": "The learned potential PET-MAD began 18 scans and 40 guesses with the bonds half made, tried tops in 64 further arrangements of the spectators, and refined the lowest. DFT tried 3 of its lowest paths, and a lower one may exist. Moves between sites, of the spectators too, are taken to be faster than the step.", "known_errors": ["Against 15 barriers of small molecules on Ru, Rh, Ir and NiAl, derived from measurements (three are those of functionals that match molecular beams, one of them RPBE), the mean absolute error was 0.41 eV (46% of the mean size) in rev-vdW-DF2, 0.50 (55%) in r²SCAN+rVV10, 0.35 (39%) in optB88-vdW and 0.16 (18%) in RPBE. On average rev-vdW-DF2 put the 7 from the gas 0.56 eV (77%) too low, the 5 splittings on the surface 0.29 eV (31%) too low and the 3 recombinations 0.28 eV (22%) too high. In rev-vdW-DF2, 29 differences between them of over 0.2 eV (0.87 on average) were 58% off, and 86% had the right sign. So rev-vdW-DF2 missed our pass mark (0.2 eV and 25%, with differences under 50% off and 85% right in sign). RPBE met it. Trends between faces are barely tested. No measured case had a halogen, a precursor or a large ligand, or was on Mo or a silicide.", "That check is of clean faces. Among spectators only two values were checked, water's binding among O on Ru and CO's barrier to burning among O on Rh (with 0.44 of a layer, against the measured 0.5), and the mean absolute error was 0.18 eV (20% of the mean size) in rev-vdW-DF2, 0.33 (37%) in r²SCAN+rVV10, 0.18 (21%) in optB88-vdW and 0.27 (30%) in RPBE. These are too few for a pass.", "A lower arrangement may exist. A fragment that is no step's reactant has seldom had such a start.", "Of 161 random states and tops on covered faces, a search twice as long from another seed found one lower by over 0.1 eV for 29 (18%), by 1.12 eV at most, and only a higher one for 25. It found one for 1 of the 2 that had none.", "In 14 random cases with no spin in the narrower cells, VASP's r²SCAN+rVV10 gave the saddles' heights over their two ends within 0.008 eV of this program's on average (1.0% of their mean size), and 0.04 eV at worst."], "outcome": "The top is a saddle that was converged on DFT's forces, with a negative curvature along its mode. DFT relaxations from its two sides gave the structures before and after it. Those could stop at 0.05 eV/Å, so either may be a shelf and no true minimum.", "top_above_the_reactants_eV": {"covered": {"rev-vdW-DF2": 0.08, "r²SCAN+rVV10": 0.11, "optB88-vdW": 0.08, "RPBE": 0.07, "range": "0.04 eV, of values near zero (0.03 eV without RPBE)"}}, "top_above_the_free_molecule_eV": {"covered": {"rev-vdW-DF2": -1.24, "r²SCAN+rVV10": -1.42, "optB88-vdW": -1.23, "RPBE": -0.18, "range": "1.24 eV, 122% of their mean size (0.19 eV without RPBE)", "signs": "agree"}, "clean": {"rev-vdW-DF2": -1.18, "r²SCAN+rVV10": -1.37, "optB88-vdW": -1.15, "RPBE": -0.15}}, "top_above_the_products_eV": {"covered": {"rev-vdW-DF2": 2.34, "r²SCAN+rVV10": 2.43, "optB88-vdW": 2.33, "RPBE": 2.36, "range": "0.10 eV, 4% of their mean size (0.10 eV without RPBE)"}, "clean": {"rev-vdW-DF2": 2.23, "r²SCAN+rVV10": 2.34, "optB88-vdW": 2.22, "RPBE": 2.25}}, "reaction_energy_eV": {"covered": {"rev-vdW-DF2": -2.25, "r²SCAN+rVV10": -2.32, "optB88-vdW": -2.25, "RPBE": -2.29, "range": "0.07 eV, 3% of their mean size (0.07 eV without RPBE)", "signs": "agree"}}, "rise_of_the_top_from_the_clean_face_eV": {"rev-vdW-DF2": -0.06, "r²SCAN+rVV10": -0.06, "optB88-vdW": -0.08, "RPBE": -0.03, "range": "0.05 eV, of values near zero (0.02 eV without RPBE)", "signs": "too near zero to tell"}, "rates": {"about": "By transition-state theory, at kT/h over the highest in free energy of the top and the two sides, with no tunnelling, diffusion or count of equivalent paths. Where two fragments meet, a constant is per site, and is to be multiplied by both coverages. The adsorbate's atoms vibrate harmonically on a rigid slab, with imaginary modes and those under 50 cm⁻¹ raised to that, which understates the entropy of what is loosely bound. They leave out the layer's own vibrations and the entropy of its arrangements.", "°C": [200, 300, 400], "forward": {"rev-vdW-DF2_zero_point_change_to_the_top_eV": -0.02, "rev-vdW-DF2_prefactor_over_the_top_at_300_°C_per_s": "5.7e+12", "log10_rate_constant_per_s": {"rev-vdW-DF2": [12.1, 12.2, 12.3], "r²SCAN+rVV10": [11.8, 12.0, 12.1], "optB88-vdW": [12.1, 12.2, 12.3], "RPBE": [12.3, 12.4, 12.5], "range": [0.5, 0.4, 0.4], "range_without_RPBE": [0.3, 0.2, 0.2]}}, "backward": {"rev-vdW-DF2_zero_point_change_to_the_top_eV": -0.03, "rev-vdW-DF2_prefactor_over_the_top_at_300_°C_per_s": "4.7e+12", "log10_rate_constant_per_s": {"rev-vdW-DF2": [-11.9, -7.6, -4.5], "r²SCAN+rVV10": [-12.9, -8.4, -5.3], "optB88-vdW": [-11.8, -7.5, -4.5], "RPBE": [-12.1, -7.7, -4.7], "range": [1.1, 0.9, 0.8], "range_without_RPBE": [1.1, 0.9, 0.8]}}, "from_the_gas": {"about": "Of an ideal gas that is trapped at every collision, and then either leaves or takes this step, on 15 sites a nm². It assumes a free way to where the path begins, which may be a ready hole in the layer, so the real chance may be orders of magnitude lower.", "collisions_per_site_and_s_at_10_Pa": [12000.0, 11000.0, 10000.0], "log10_chance_per_collision_if_the_way_in_is_free": {"rev-vdW-DF2": [0.0, 0.0, 0.0], "r²SCAN+rVV10": [0.0, 0.0, 0.0], "optB88-vdW": [0.0, 0.0, 0.0], "RPBE": [-1.8, -2.2, -2.4], "range": [1.8, 2.2, 2.4], "range_without_RPBE": [0.0, 0.0, 0.0]}}}, "in_rev-vdW-DF2": {"apart": {"N2O*": "N to 3 Ru; N to 1 Ru; O to 1 Ru", "N*": "N to 3 Ru", "NO*": "N to 3 Ru"}, "along_the_path": {"before": {"eV_against_the_top_on_the_structures_mesh": -0.08, "parting_N1–N2_Å": 1.39, "bonded": "N to 3 Ru; N to 1 Ru; O to 1 Ru"}, "top": {"eV_against_the_top_on_the_structures_mesh": 0.0, "parting_N1–N2_Å": 1.64, "bonded": "N to 3 Ru; N to 1 Ru; O to 1 Ru"}, "after": {"eV_against_the_top_on_the_structures_mesh": -1.83, "parting_N1–N2_Å": 2.92, "bonded": "N to 3 Ru (×2); O to 1 Ru"}}, "at_the_top": {"bonds_to_the_slab_Å": {"N1–Ru(s)": [1.95, 2.02, 2.04], "N2–Ru(s)": [2.08], "O3–Ru(s)": [2.14]}, "own_bonds_Å": {"N1–N2": 1.64, "N2–O3": 1.3}, "bader_charge_e": -1.25, "bader_charges_e": {"N1": -0.71, "N2": 0.03, "O3": -0.57}, "work_function_eV": {"the_layer_alone": 4.25, "with_it": 4.38}, "wavenumbers_cm-1": "330i 176 221 335 398 461 500 625 1016", "to_the_nearest_spectators_Å": ["N2–H(l) 2.88"], "structure_Å": "N1 0.00 0.00 1.15; N2 -0.44 1.37 1.95; O3 -1.73 1.46 1.99; Ru(s) -1.33 -0.82 -0.03; Ru(s) 1.52 -0.75 0.04; Ru(s) 0.11 1.65 -0.04; Ru(s) -2.58 1.62 0.03; H(l) 0.21 4.05 2.79"}}, "notes": ["Some of the clean face's values are from a cell of another width."], "doubts": ["The barrier to getting through the layer from the gas has no estimate here, and may be what limits this step."], "run_times": ["a search for a fragment's layers with the learned potential PET-MAD (244 atoms): 3,726 s on 16 vCPUs (AMD EPYC).", "anneals by molecular dynamics, and relaxations with a learned potential, and not DFT (124 atoms): 136 s on one shared H100.", "relaxations with a learned potential, and not DFT (124 atoms): 2 s on one shared H100.", "rev-vdW-DF2 relaxation of a slab in our DFT code, 5 runs (124 atoms): 252 to 509 s each on 16 vCPUs (AMD EPYC).", "a run of our DFT code that needed more memory, 2 runs (124 to 127 atoms): 637 to 1,209 s each on 16 vCPUs (AMD EPYC, Intel Xeon).", "rev-vdW-DF2 single point on a slab in our DFT code, with a search for lower electronic states, 2 runs (124 to 127 atoms): 344 to 392 s each on 32 vCPUs (AMD EPYC).", "a search for a fragment's poses with the learned potential PET-MAD (103 atoms): 631 s on 16 vCPUs (AMD EPYC).", "a search for a step's saddles with the learned potential PET-MAD, 2 runs (103 to 127 atoms): 449 to 2,763 s each on 16 vCPUs (AMD EPYC, Intel Xeon).", "a search for a fragment's poses among spectators with the learned potential PET-MAD (127 atoms): 927 s on 16 vCPUs (AMD EPYC).", "rev-vdW-DF2 search for a saddle and its ends in our DFT code, with the learned potential PET-MAD choosing the steps (127 atoms): 1,841 s on 16 vCPUs (AMD EPYC).", "r²SCAN+rVV10 single point on a slab in our DFT code, with a search for lower electronic states, 2 runs (124 to 127 atoms): 345 to 408 s each on 16 vCPUs (AMD EPYC).", "optB88-vdW single point on a slab in our DFT code, with a search for lower electronic states, 2 runs (124 to 127 atoms): 95 to 181 s each on 16 vCPUs (AMD EPYC, Intel Xeon).", "RPBE single point on a slab in our DFT code, with a search for lower electronic states, 2 runs (124 to 127 atoms): 77 to 110 s each on 16 vCPUs (AMD EPYC).", "rev-vdW-DF2 single point on a slab in our DFT code, with a search for lower electronic states (124 atoms): 85 s on 16 vCPUs (AMD EPYC).", "rev-vdW-DF2 force constants of an adsorbate by finite differences in our DFT code (127 atoms): 1,969 s on 16 vCPUs (Intel Xeon)."]}